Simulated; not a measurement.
{"formula": "Pd14SnSb", "space_group": "P4/mmm", "property": "Mössbauer parameters", "of": {"nucleus": "119Sn"}, "method": {"name": "r²SCAN", "program": "dft", "known_error": "In our tests its isomer shifts missed 27 measured ones by 0.12 mm/s on average, and its splittings were typically a quarter off, and too large for tin(II)."}, "notes": ["The parameters are for atoms at rest. Velocities are for the γ ray of 23.87 keV. The splitting has the sign of eQVzz, for the excited level's tabulated quadrupole moment Q of −132 mb (Stone, IAEA, INDC(NDS)-0833, 2021).", "The isomer shift is against CaSnO₃ or SnO₂, from the density at the nucleus by a straight line that is fitted to the measured shifts of 27 sites. How well it ranks similar crystals hasn't been tested.", "Spin–orbit coupling is left out, which can move the gradients at and beside Sn and Sb. In our tests it moved some heavy elements' by next to nothing, and Bi's in Bi₂Se₃ by over half."], "values": {"sites": {"Sn": {"isomer_shift_mm_per_s": 1.46, "quadrupole_splitting_mm_per_s": 0.3, "Vzz_1e21_V_per_m2": -3.63, "asymmetry": 0, "Vzz_axis": "along c"}}}, "structure": {"cell": {"a": 5.705, "c": 7.611}, "sites": [["Pd", "1a", 0, 0, 0], ["Pd", "1c", 0.5, 0.5, 0], ["Pd", "2e", 0, 0.5, 0.5], ["Pd", "2f", 0, 0.5, 0], ["Pd", "8r", 0.2503, 0.2503, 0.2501], ["Sn", "1b", 0, 0, 0.5], ["Sb", "1d", 0.5, 0.5, 0.5]], "relaxed_in": "r²SCAN", "starting_structure": "a calculated one from the Alexandria database"}, "ground_state": {"method": "r²SCAN", "program": "dft", "energy_above_hull_meV_per_atom": 22, "magnetic_order": "none"}, "notes_on_the_results": {"notes": ["By Löwdin's projections, Sn's valence shell holds 1.33 s and 2.54 p electrons, of which the p orbital along the axis of Vzz holds 0.88 electrons, and the two across it 0.83 each on average. These counts move charge from anions to cations, so they compare only between sites with like neighbours, and to about 0.03 electron. In our tests an imbalance of under 0.2 electron followed the gradient poorly. In a few test crystals an s electron was worth about +3.6 mm/s of shift, and a p electron −0.4."]}, "run_times": {"this_property": ["r²SCAN single point with electric field gradients (16 atoms, 768 k-points): 35 s on 16 vCPUs (Intel Xeon).", "r²SCAN single point with electric field gradients (16 atoms, 360 k-points): 53 s on 4 vCPUs (Intel Xeon).", "r²SCAN single point (16 atoms, 864 k-points): 22 s on 16 vCPUs (AMD EPYC).", "Together these used 19 vCPU-minutes."]}}